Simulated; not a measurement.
{"formula": "YInV2O8", "space_group": "I-4m2", "property": "elastic stiffness", "method": {"name": "r²SCAN, from the stresses under small strains with the atoms relaxed, at 0 K", "program": "dft", "known_error": "In our tests of r²SCAN on semiconductors and insulators without moments, the bulk modulus was typically 6% from the measured one (167 crystals), and the shear modulus 4%, mostly too high (57)."}, "notes": ["The remaining notes are on the crystal's structure and ground state.", "In our tests on thirteen oxides of pentavalent V, the gap in r²SCAN was from 13% narrower than the measured one to 30% wider, and more often wider."], "caution": "Some of these results are doubtful; see the notes after them.", "values": {"bulk_modulus_GPa": null, "shear_modulus_GPa": null, "young_modulus_GPa": null, "poisson_ratio": null, "elastically_stable": null, "elastic_constants_GPa": null, "density_g_per_cm3": 4.7}, "structure": {"cell": {"a": 6.983, "c": 6.282}, "sites": [["Y", "2a", 0, 0, 0], ["In", "2c", 0, 0.5, 0.25], ["V", "2b", 0, 0, 0.5], ["V", "2d", 0, 0.5, 0.75], ["O", "8i", 0.1905, 0, 0.6718], ["O", "8i", 0.3134, 0, 0.0758]], "relaxed_in": "r²SCAN", "starting_structure": "a calculated one from the Alexandria database"}, "ground_state": {"method": "r²SCAN", "program": "dft", "energy_above_hull_meV_per_atom": 46, "magnetic_order": "none"}, "notes_on_the_results": {"notes": ["Two cells with opposite strains lie on average 0.05 meV per atom lower than they would if their stress were linear in the strain, so the stresses give no reliable elastic constants. That happens where the structure is a shallow saddle at 0 K, so that a small strain of either sign tips its atoms off their places.", "A linear fit to the stresses all the same gives, in GPa, C₁₁ = 253, C₁₂ = 65.5, C₁₃ = 103, C₃₃ = 293, C₄₄ = −12.8, C₆₆ = 22.8 (atoms relaxed under strains of about 1%, x along a and y in the plane of a and b). By those the crystal would be mechanically unstable, but such a fit can't show that it is. These numbers may be far off, and don't count as results."]}, "run_times": {"this_property": ["r²SCAN relaxation in a fixed cell for the elastic constants, 2 runs (12 atoms, 5×5×5 k-mesh, 7 steps): 21 to 24 s each on 16 vCPUs (Intel Xeon).", "r²SCAN relaxation in a fixed cell for the elastic constants, 3 runs (12 atoms, 5×5×5 k-mesh): from 15 s (1 step) to 45 s (4 steps) on 4 vCPUs (Intel Xeon), summing to 1.8 min.", "Together these used 19 vCPU-minutes."]}}